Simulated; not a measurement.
{"formula": "NiPdNbTe3", "space_group": "P2_1/m", "property": "orbital make-up of the electronic states", "method": {"name": "r²SCAN+rVV10, with Löwdin's projections of the states", "program": "our DFT code", "known_error": "In our tests on 61 crystals, our DFT code and VASP agreed within 0.05 eV on a centre and 1 point on a share nine times in ten, but another choice of orbitals often changes a share by 10 to 60% of itself, and typically moves a centre by 0.1 eV, or by 0.3 for an early metal's d and 0.7 for a metal's p."}, "notes": ["Our DFT code projects the states on free atoms' orbitals, made orthogonal by Löwdin's method, and our own script averages over energy, so counts and shares are approximate.", "A shell's centre is the mean energy of the middle 80% of its filled states, over all its element's atoms, and its marks are the means around their 10% and 90% points. Its count includes its share of the bonds, so a formally empty shell has one too.", "Energies are from the Fermi level, and states are counted down to −12 eV, or −17 for Nb 4d, Te 5s and Te 5p. A shell may have gaps between its marks, so its centre is a mean and needn't be a level. Weight in a distant band can pull a mark far out, and the centre too.", "Densities of states are of both spins, and are converged to about 5%, except beside narrow peaks and in dips. Those at the Fermi level are averaged over about 0.1 eV, so beside a steep edge they take in its tail.", "The rest of the states lies in shells that aren't named, such as most elements' outer s, or in no orbital, as between the atoms. Most metals' empty p shells aren't projected on, so their neighbours' counts and shares take in part of that weight.", "These states are calculated without spin–orbit coupling, which would split Te 5p."], "values": {"filled_shells": {"Ni 3d": {"electrons_per_atom": 8.9, "centre_eV": -2.12, "lower_mark_eV": -3.9, "upper_mark_eV": -0.8}, "Pd 4d": {"electrons_per_atom": 9.3, "centre_eV": -3.17, "lower_mark_eV": -4.8, "upper_mark_eV": -1.1}, "Nb 4d": {"electrons_per_atom": 4.3, "centre_eV": -2.69, "lower_mark_eV": -6.8, "upper_mark_eV": -0.6}, "Te 5s": {"electrons_per_atom": 1.8, "centre_eV": -11.57, "lower_mark_eV": -12.4, "upper_mark_eV": -6.7}, "Te 5p": {"electrons_per_atom": 4.2, "centre_eV": -3.33, "lower_mark_eV": -5.4, "upper_mark_eV": -0.8}}, "states_at_the_fermi_level_per_eV_per_atom": 0.46, "mean_states_per_eV_per_atom_in_ranges_from_the_fermi_level": {"−1.5 to 0 eV": 0.91, "−0.3 to 0 eV": 0.6, "0 to 0.3 eV": 0.36, "0 to 1.5 eV": 0.46}, "shares_at_the_fermi_level_percent": {"Te 5p": 44, "Nb 4d": 19, "Ni 3d": 17, "Pd 4d": 16, "Te 5s": 1, "the rest": 4}, "states_at_the_fermi_level_per_eV_per_atom_of_its_element": {"Ni 3d": 0.47, "Pd 4d": 0.43, "Nb 4d": 0.51, "Te 5s": 0.009, "Te 5p": 0.4}}, "structure": {"cell": {"a": 7.608, "b": 3.78, "c": 10.37, "beta": 106.36}, "sites": [["Ni", "2e", 0.0446, 0.25, 0.4356], ["Pd", "2e", 0.6089, 0.25, 0.0911], ["Nb", "2e", 0.1997, 0.25, 0.6972], ["Te", "2e", 0.5683, 0.25, 0.8188], ["Te", "2e", 0.7283, 0.25, 0.4962], ["Te", "2e", 0.9733, 0.25, 0.179]], "relaxed_in": "r²SCAN+rVV10", "starting_structure": "a calculated one from the Open Quantum Materials Database"}, "ground_state": {"method": "r²SCAN+rVV10", "program": "our DFT code", "energy_above_hull_meV_per_atom": 0, "magnetic_order": "none"}, "notes_on_the_results": {"notes": ["Within 1.5 eV of the Fermi level the density of states, per eV and atom and averaged over about 0.1 eV, is highest (1.34) at the lower end of that range. Within 1.5 eV of the Fermi level it is lowest (0.13) at +0.60 eV."]}, "run_times": {"this_property": ["Our DFT code, r²SCAN+rVV10 single point with density of states (12 atoms, 180 k-points, 1,071-point k-mesh for the density of states): 55 s on 16 vCPUs (AMD EPYC)."]}}